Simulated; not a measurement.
{"material": "NiZn on ZnTe(001)", "family": "metallic compounds on III–V and II–VI semiconductors", "design": {"semiconductor": "ZnTe", "face": "(001)", "contact": "NiZn"}, "name": "NiZn on ZnTe(001)", "semiconductor": "ZnTe", "semiconductor_face": "(001)", "contact": "NiZn", "contact_structure": "relaxed from COD 1538139", "contact_space_group": "P4/mmm", "spin": "none, so any magnetic order is left out", "terminating_element": null, "segregated_element": null, "method": "Periodic cells of alternating semiconductor and contact, each with two interfaces and its own orientation of the contact, which takes the strain. The learned potential PET-MAD chose each cell's endings and arrangement. Our DFT code then relaxed all but the semiconductor's middle in r²SCAN (PAW, 480 eV). A barrier joins r²SCAN's Fermi level to the bulk's HSE06 band edges through the electrostatic potential in that middle, with spin–orbit coupling in the valence edge. It and the interface energy are means of the cell's two interfaces. The interface energy is against the bulk semiconductor and the strained contact, whose strain energy is the learned potential's, at the chemical potentials given, which are in the middle of any range that is left free, and against the pure element for any added atoms. That with no reservoir has each cell at the potentials that favour it least, of those that the two crystals allow. A relaxation has settled once its forces are under 0.12 eV/Å and the next step promises under 0.03 eV, or once they are under 0.35 eV/Å and two steps have gained under 0.03 eV.", "check_against_measurements": {"summary": "This method failed its comparison with measurements on such contacts. Against 47 published barriers of cleanly laid contacts on III–V crystals, nearly all pure metals and two on an antimony-covered face, it was 0.30 eV off (root mean square), and 0.19 eV too low on average. The difference between two contacts on one crystal was 0.22 eV off, which is worse than the 0.17 eV of predicting none, though the difference between two semiconductors under one metal did beat that. These compounds, the ordered alloys and interface energies are unchecked. So these values are this method's, and aren't known to be a real contact's.", "properties": {}}, "notes": ["every interface is clean and at 0 K; the search lets the outer 3 to 4 Å of each crystal mix, which for a reactive metal can take up most or all of the contact, as that may be only 11 Å thick", "the search is short and can miss the lowest arrangement, and the barriers have no image lowering or band bending", "the k-mesh is shifted to leave out the zone's centre, so states at a band's very edge aren't sampled; a negative barrier means that the Fermi level lies in the band, and its size is rough", "VASP supplied the band edges' small steps from the k-mesh to the true extrema, and the spin–orbit shift", "the comparison with measurements above has no II–VI crystal; in a separate one, electron barriers on ZnS, ZnTe and CdTe were nearly 0.4 eV too low"], "electron_barrier_eV": 1.21, "hole_barrier_eV": 0.74, "hse06_band_gap_eV": 1.96, "interface_energy_J_per_m2": 0.95, "interface_energy_with_no_reservoir_J_per_m2": 1.12, "values_are": "means over the cells", "cells_without_a_result": 0, "barrier_standard_error_eV": 0.08, "barrier_standard_error_is": "from the 0.14 eV by which such a contact's cells usually scatter", "chemical_potentials_against_the_elements_eV": {"Zn": -0.25, "Te": -0.88, "Ni": -0.25}, "cells": [{"contact_face": "(001)", "contact_strains_percent": [1.7, 1.7], "area_angstrom2": 37.4, "formula": "Ni20Te16Zn39", "electron_barrier_eV": 1.21, "hole_barrier_eV": 0.75, "interface_energy_J_per_m2": 0.91, "k_mesh": [4, 4, 1], "largest_force_eV_per_angstrom": 0.017, "relaxation_settled": true, "thickest_mixed_layer_angstrom": 0.0, "contact_atoms": 45, "contact_atoms_over_3.6_angstrom_from_the_semiconductors": 37, "structure_from_the_learned_potential": {"lattice_angstrom": [[4.324, 4.324, 0.0], [-4.324, 4.324, 0.0], [1.262, -0.451, 38.525]], "species": ["Zn", "Zn", "Zn", "Zn", "Zn", "Ni", "Ni", "Ni", "Ni", "Ni", "Zn", "Zn", "Zn", "Zn", "Zn", "Te", "Te", "Zn", "Zn", "Te", "Te", "Zn", "Zn", "Te", "Te", "Zn", "Zn", "Te", "Te", "Zn", "Zn", "Te", "Te", "Zn", "Zn", "Te", "Te", "Zn", "Zn", "Te", "Te", "Zn", "Zn", "Te", "Te", "Zn", "Zn", "Zn", "Zn", "Zn", "Ni", "Ni", "Ni", "Ni", "Ni", "Zn", "Zn", "Zn", "Zn", "Zn", "Ni", "Ni", "Ni", "Ni", "Ni", "Zn", "Zn", "Zn", "Zn", "Zn", "Ni", "Ni", "Ni", "Ni", "Ni"], "cartesian_positions_angstrom": [[0.016, 6.491, -15.428], [2.619, 5.625, -15.415], [-3.449, 4.765, -15.415], [-0.842, 3.891, -15.413], [1.737, 3.032, -15.413], [-2.568, 3.022, -13.881], [-1.723, 5.631, -13.881], [0.894, 4.746, -13.853], [3.466, 3.914, -13.852], [0.015, 2.162, -13.786], [0.016, 6.489, -12.452], [-0.846, 3.898, -12.327], [-3.442, 4.758, -12.321], [1.755, 2.99, -12.265], [2.6, 5.663, -12.256], [-2.158, 4.305, -9.94], [2.162, 4.317, -9.948], [0.013, 4.371, -8.41], [-0.01, 8.612, -8.412], [0.001, 2.165, -6.911], [0.002, 6.49, -6.854], [2.162, 6.486, -5.35], [2.162, 2.162, -5.35], [-2.162, 4.324, -3.822], [2.162, 4.324, -3.822], [4.324, 4.324, -2.293], [0.0, 4.324, -2.293], [0.0, 2.162, -0.764], [0.0, 6.486, -0.764], [2.162, 6.486, 0.764], [2.162, 2.162, 0.764], [-2.162, 4.324, 2.293], [2.162, 4.324, 2.293], [4.324, 4.324, 3.822], [0.0, 4.324, 3.822], [0.0, 2.162, 5.35], [0.0, 6.486, 5.35], [2.163, 6.46, 6.868], [2.16, 2.182, 6.868], [-2.167, 4.321, 8.363], [2.156, 4.319, 8.436], [-0.059, 4.325, 9.925], [-4.284, 4.304, 9.922], [0.031, 2.154, 11.458], [0.003, 6.478, 11.468], [-1.356, 6.9, 13.773], [1.314, 6.05, 13.791], [-0.451, 0.862, 13.841], [0.406, 3.451, 13.852], [-2.184, 4.312, 13.968], [2.147, 4.311, 15.308], [-0.442, 5.191, 15.373], [0.394, 7.764, 15.373], [1.287, 1.728, 15.402], [-1.325, 2.575, 15.404], [1.275, 6.034, 16.935], [0.418, 3.456, 16.934], [-1.316, 6.915, 16.938], [-0.456, 0.848, 16.937], [-2.183, 4.312, 16.951], [-0.453, 5.178, 18.483], [-1.316, 2.582, 18.479], [2.142, 4.312, 18.479], [1.277, 1.718, 18.478], [0.414, 7.768, 18.484], [1.279, 6.04, 20.024], [0.413, 3.447, 20.024], [-0.451, 0.853, 20.023], [-1.318, 6.905, 20.024], [-2.181, 4.311, 20.025], [-0.451, 5.174, 21.568], [-1.316, 2.581, 21.566], [2.145, 4.311, 21.566], [1.278, 1.716, 21.567], [0.412, 7.767, 21.564]]}, "structure_relaxed_in_r2scan": {"lattice_angstrom": [[4.324, 4.324, 0.0], [-4.324, 4.324, 0.0], [1.258, -0.447, 38.604]], "species": ["Zn", "Zn", "Zn", "Zn", "Zn", "Ni", "Ni", "Ni", "Ni", "Ni", "Zn", "Zn", "Zn", "Zn", "Zn", "Te", "Te", "Zn", "Zn", "Te", "Te", "Zn", "Zn", "Te", "Te", "Zn", "Zn", "Te", "Te", "Zn", "Zn", "Te", "Te", "Zn", "Zn", "Te", "Te", "Zn", "Zn", "Te", "Te", "Zn", "Zn", "Te", "Te", "Zn", "Zn", "Zn", "Zn", "Zn", "Ni", "Ni", "Ni", "Ni", "Ni", "Zn", "Zn", "Zn", "Zn", "Zn", "Ni", "Ni", "Ni", "Ni", "Ni", "Zn", "Zn", "Zn", "Zn", "Zn", "Ni", "Ni", "Ni", "Ni", "Ni"], "cartesian_positions_angstrom": [[0.02, 6.491, -15.438], [2.623, 5.62, -15.419], [-3.448, 4.762, -15.424], [-0.84, 3.892, -15.421], [1.737, 3.028, -15.417], [-2.56, 3.016, -13.884], [-1.724, 5.635, -13.881], [0.896, 4.737, -13.846], [3.462, 3.912, -13.847], [0.017, 2.167, -13.773], [0.021, 6.489, -12.448], [-0.852, 3.912, -12.318], [-3.442, 4.744, -12.319], [1.761, 2.984, -12.24], [2.601, 5.663, -12.241], [-2.165, 4.312, -9.929], [2.163, 4.325, -9.943], [0.012, 4.364, -8.403], [-0.014, 8.614, -8.398], [0.0, 2.166, -6.899], [-0.001, 6.488, -6.851], [2.162, 6.486, -5.35], [2.162, 2.162, -5.35], [-2.162, 4.324, -3.822], [2.162, 4.324, -3.822], [4.324, 4.324, -2.293], [0.0, 4.324, -2.293], [0.0, 2.162, -0.764], [0.0, 6.486, -0.764], [2.162, 6.486, 0.764], [2.162, 2.162, 0.764], [-2.162, 4.324, 2.293], [2.162, 4.324, 2.293], [4.324, 4.324, 3.822], [0.0, 4.324, 3.822], [0.0, 2.162, 5.35], [0.0, 6.486, 5.35], [2.163, 6.455, 6.87], [2.161, 2.184, 6.871], [-2.162, 4.319, 8.351], [2.159, 4.319, 8.433], [-0.056, 4.328, 9.918], [-4.275, 4.3, 9.909], [0.04, 2.15, 11.439], [0.008, 6.48, 11.454], [-1.359, 6.889, 13.74], [1.321, 6.057, 13.761], [-0.442, 0.861, 13.817], [0.397, 3.456, 13.827], [-2.186, 4.31, 13.957], [2.148, 4.309, 15.277], [-0.439, 5.196, 15.354], [0.385, 7.763, 15.352], [1.287, 1.735, 15.385], [-1.325, 2.569, 15.39], [1.275, 6.035, 16.924], [0.417, 3.462, 16.919], [-1.317, 6.916, 16.922], [-0.458, 0.846, 16.921], [-2.184, 4.309, 16.942], [-0.454, 5.179, 18.47], [-1.314, 2.58, 18.469], [2.144, 4.31, 18.467], [1.277, 1.723, 18.466], [0.405, 7.774, 18.474], [1.279, 6.044, 20.046], [0.409, 3.454, 20.049], [-0.451, 0.855, 20.048], [-1.319, 6.901, 20.05], [-2.183, 4.309, 20.054], [-0.453, 5.182, 21.634], [-1.312, 2.576, 21.63], [2.143, 4.309, 21.63], [1.275, 1.721, 21.634], [0.405, 7.771, 21.628]]}}, {"contact_face": "(001)", "contact_strains_percent": [-0.3, -0.3], "area_angstrom2": 93.5, "formula": "Ni52Te40Zn100", "electron_barrier_eV": 1.23, "hole_barrier_eV": 0.73, "interface_energy_J_per_m2": 0.95, "k_mesh": [4, 4, 1], "largest_force_eV_per_angstrom": 0.018, "relaxation_settled": true, "thickest_mixed_layer_angstrom": 0.0, "contact_atoms": 117, "contact_atoms_over_3.6_angstrom_from_the_semiconductors": 91, "structure_from_the_learned_potential": {"lattice_angstrom": [[4.324, 8.647, 0.0], [-8.647, 4.324, 0.0], [-3.278, 0.798, 38.966]], "species": ["Zn", "Zn", "Zn", "Zn", "Zn", "Zn", "Zn", "Zn", "Zn", "Zn", "Zn", "Zn", "Zn", "Ni", "Ni", "Ni", "Ni", "Ni", "Ni", "Ni", "Ni", "Ni", "Ni", "Ni", "Ni", "Ni", "Zn", "Zn", "Zn", "Zn", "Zn", "Zn", "Zn", "Zn", "Zn", "Zn", "Zn", "Zn", "Zn", "Te", "Te", "Te", "Te", "Te", "Zn", "Zn", "Zn", "Zn", "Zn", "Te", "Te", "Te", "Te", "Te", "Zn", "Zn", "Zn", "Zn", "Zn", "Te", "Te", "Te", "Te", "Te", "Zn", "Zn", "Zn", "Zn", "Zn", "Te", "Te", "Te", "Te", "Te", "Zn", "Zn", "Zn", "Zn", "Zn", "Te", "Te", "Te", "Te", "Te", "Zn", "Zn", "Zn", "Zn", "Zn", "Te", "Te", "Te", "Te", "Te", "Zn", "Zn", "Zn", "Zn", "Zn", "Te", "Te", "Te", "Te", "Te", "Zn", "Zn", "Zn", "Zn", "Zn", "Te", "Te", "Te", "Te", "Te", "Zn", "Zn", "Zn", "Zn", "Zn", "Zn", "Zn", "Zn", "Zn", "Zn", "Zn", "Zn", "Zn", "Ni", "Ni", "Ni", "Ni", "Ni", "Ni", "Ni", "Ni", "Ni", "Ni", "Ni", "Ni", "Ni", "Zn", "Zn", "Zn", "Zn", "Zn", "Zn", "Zn", "Zn", "Zn", "Zn", "Zn", "Zn", "Zn", "Ni", "Ni", "Ni", "Ni", "Ni", "Ni", "Ni", "Ni", "Ni", "Ni", "Ni", "Ni", "Ni", "Zn", "Zn", "Zn", "Zn", "Zn", "Zn", "Zn", "Zn", "Zn", "Zn", "Zn", "Zn", "Zn", "Ni", "Ni", "Ni", "Ni", "Ni", "Ni", "Ni", "Ni", "Ni", "Ni", "Ni", "Ni", "Ni"], "cartesian_positions_angstrom": [[0.41, 2.364, -15.535], [-5.545, 7.025, -15.542], [-0.556, 10.359, -15.535], [-3.254, 10.022, -15.539], [-2.922, 7.353, -15.538], [-2.236, 2.037, -15.538], [-0.225, 7.698, -15.523], [-5.875, 9.692, -15.531], [0.081, 5.021, -15.517], [-7.905, 4.039, -15.51], [2.437, 8.03, -15.515], [-5.207, 4.364, -15.505], [-2.588, 4.691, -15.509], [-1.758, 8.857, -13.974], [1.618, 3.857, -13.955], [-2.074, 11.503, -13.945], [-6.711, 5.545, -13.94], [-1.435, 6.203, -13.935], [1.287, 6.521, -13.925], [-1.11, 3.496, -13.894], [0.961, 9.221, -13.894], [-4.398, 8.514, -13.889], [-0.77, 0.883, -13.867], [-3.7, 3.176, -13.85], [-4.713, 11.172, -13.846], [-4.084, 5.893, -13.84], [0.436, 2.376, -12.436], [-0.239, 7.68, -12.456], [0.09, 5.037, -12.451], [-0.591, 10.336, -12.411], [-5.228, 4.348, -12.351], [-2.574, 4.751, -12.335], [-7.873, 4.043, -12.347], [2.421, 7.965, -12.323], [-3.22, 10.028, -12.318], [-5.894, 9.708, -12.311], [-2.894, 7.348, -12.3], [-5.582, 7.022, -12.266], [-2.233, 2.048, -12.118], [-2.217, 8.688, -10.036], [-6.409, 8.52, -9.989], [-6.487, 4.306, -9.93], [2.154, 8.816, -9.896], [-2.171, 4.158, -9.859], [0.04, 4.313, -8.446], [-0.031, 8.647, -8.438], [4.312, 8.676, -8.395], [-4.327, 4.305, -8.377], [-4.311, 8.652, -8.394], [-0.017, 10.783, -6.869], [-4.321, 6.486, -6.876], [-4.324, 10.82, -6.886], [0.014, 2.182, -6.869], [0.003, 6.481, -6.921], [2.162, 6.486, -5.35], [-2.162, 2.162, -5.35], [-2.162, 6.486, -5.35], [-2.162, 10.809, -5.35], [-6.486, 6.486, -5.35], [2.162, 8.647, -3.822], [-2.162, 4.324, -3.822], [-2.162, 8.647, -3.822], [-6.486, 4.324, -3.822], [-6.486, 8.647, -3.822], [-4.324, 8.647, -2.293], [0.0, 0.0, -2.293], [0.0, 4.324, -2.293], [0.0, 8.647, -2.293], [-4.324, 4.324, -2.293], [-4.324, 10.809, -0.764], [0.0, 2.162, -0.764], [0.0, 6.486, -0.764], [0.0, 10.809, -0.764], [-4.324, 6.486, -0.764], [-2.162, 6.486, 0.764], [-2.162, 10.809, 0.764], [-6.486, 6.486, 0.764], [2.162, 6.486, 0.764], [-2.162, 2.162, 0.764], [-2.162, 8.647, 2.293], [-6.486, 4.324, 2.293], [-6.486, 8.647, 2.293], [2.162, 8.647, 2.293], [-2.162, 4.324, 2.293], [0.0, 4.324, 3.822], [0.0, 8.647, 3.822], [-4.324, 4.324, 3.822], [-4.324, 8.647, 3.822], [-8.647, 4.324, 3.822], [0.0, 6.486, 5.35], [0.0, 10.809, 5.35], [-4.324, 6.486, 5.35], [-4.324, 10.809, 5.35], [0.0, 2.162, 5.35], [-6.485, 6.459, 6.855], [2.161, 6.485, 6.871], [-2.163, 2.188, 6.855], [-2.158, 6.498, 6.876], [-2.166, 10.793, 6.876], [-6.467, 8.618, 8.376], [2.135, 8.676, 8.376], [-6.497, 4.31, 8.403], [-2.156, 4.334, 8.407], [-2.166, 8.645, 8.452], [4.287, 8.642, 9.897], [-4.329, 4.317, 9.907], [0.028, 4.325, 9.901], [0.01, 8.68, 9.955], [-4.345, 8.603, 9.957], [-4.49, 10.806, 11.392], [0.17, 6.485, 11.401], [0.019, 2.159, 11.447], [-4.418, 6.412, 11.529], [-4.246, 2.225, 11.535], [2.137, 6.5, 13.622], [-5.854, 5.52, 13.806], [-5.531, 2.837, 13.823], [-3.173, 5.835, 13.829], [-2.849, 3.155, 13.822], [-0.586, 6.165, 13.847], [-3.799, 11.159, 13.852], [0.121, 0.853, 13.868], [-0.183, 3.495, 13.868], [1.786, 9.175, 13.944], [-6.172, 8.146, 13.946], [-3.513, 8.497, 13.972], [-0.87, 8.825, 13.974], [-6.99, 4.022, 15.363], [-1.709, 4.652, 15.365], [3.279, 7.961, 15.378], [0.986, 5.035, 15.378], [-4.354, 4.335, 15.411], [-5.055, 9.697, 15.412], [0.673, 7.62, 15.414], [-2.03, 7.297, 15.451], [-2.349, 10.022, 15.452], [-7.331, 6.652, 15.464], [-1.371, 2.016, 15.465], [-4.69, 6.969, 15.485], [0.307, 10.347, 15.489], [-0.19, 3.523, 17.031], [0.135, 0.823, 17.03], [-3.86, 11.172, 17.034], [-0.52, 6.145, 17.037], [-3.53, 8.506, 17.038], [-0.852, 8.811, 17.041], [-5.522, 2.859, 17.059], [-3.182, 5.811, 17.056], [2.134, 6.495, 17.061], [-6.188, 8.177, 17.056], [-2.853, 3.19, 17.062], [1.807, 9.141, 17.055], [-5.85, 5.481, 17.063], [-4.349, 4.334, 18.659], [-4.682, 6.998, 18.634], [-1.351, 2.005, 18.63], [-1.682, 4.666, 18.651], [-2.025, 7.325, 18.628], [-2.359, 9.988, 18.631], [-7.022, 4.0, 18.65], [-7.353, 6.662, 18.632], [0.969, 4.999, 18.655], [0.634, 7.654, 18.645], [0.306, 10.317, 18.636], [-5.01, 9.659, 18.647], [3.301, 7.99, 18.649], [-5.517, 2.833, 20.241], [-5.848, 5.504, 20.238], [1.805, 9.159, 20.239], [-2.849, 3.166, 20.246], [-3.185, 5.837, 20.248], [-3.517, 8.487, 20.245], [-3.852, 11.149, 20.252], [0.135, 0.843, 20.244], [-0.196, 3.496, 20.248], [-0.532, 6.168, 20.248], [-0.864, 8.821, 20.235], [-6.175, 8.155, 20.242], [2.139, 6.499, 20.248], [-4.356, 4.337, 21.84], [-4.684, 6.99, 21.856], [-1.357, 1.996, 21.856], [-1.693, 4.665, 21.851], [-2.021, 7.326, 21.858], [-2.349, 9.98, 21.842], [-7.009, 4.003, 21.838], [-7.343, 6.65, 21.838], [0.97, 4.998, 21.829], [0.638, 7.669, 21.838], [0.305, 10.315, 21.835], [-5.013, 9.652, 21.852], [3.3, 7.998, 21.856]]}, "structure_relaxed_in_r2scan": {"lattice_angstrom": [[4.324, 8.647, 0.0], [-8.647, 4.324, 0.0], [-3.279, 0.804, 39.005]], "species": ["Zn", "Zn", "Zn", "Zn", "Zn", "Zn", "Zn", "Zn", "Zn", "Zn", "Zn", "Zn", "Zn", "Ni", "Ni", "Ni", "Ni", "Ni", "Ni", "Ni", "Ni", "Ni", "Ni", "Ni", "Ni", "Ni", "Zn", "Zn", "Zn", "Zn", "Zn", "Zn", "Zn", "Zn", "Zn", "Zn", "Zn", "Zn", "Zn", "Te", "Te", "Te", "Te", "Te", "Zn", "Zn", "Zn", "Zn", "Zn", "Te", "Te", "Te", "Te", "Te", "Zn", "Zn", "Zn", "Zn", "Zn", "Te", "Te", "Te", "Te", "Te", "Zn", "Zn", "Zn", "Zn", "Zn", "Te", "Te", "Te", "Te", "Te", "Zn", "Zn", "Zn", "Zn", "Zn", "Te", "Te", "Te", "Te", "Te", "Zn", "Zn", "Zn", "Zn", "Zn", "Te", "Te", "Te", "Te", "Te", "Zn", "Zn", "Zn", "Zn", "Zn", "Te", "Te", "Te", "Te", "Te", "Zn", "Zn", "Zn", "Zn", "Zn", "Te", "Te", "Te", "Te", "Te", "Zn", "Zn", "Zn", "Zn", "Zn", "Zn", "Zn", "Zn", "Zn", "Zn", "Zn", "Zn", "Zn", "Ni", "Ni", "Ni", "Ni", "Ni", "Ni", "Ni", "Ni", "Ni", "Ni", "Ni", "Ni", "Ni", "Zn", "Zn", "Zn", "Zn", "Zn", "Zn", "Zn", "Zn", "Zn", "Zn", "Zn", "Zn", "Zn", "Ni", "Ni", "Ni", "Ni", "Ni", "Ni", "Ni", "Ni", "Ni", "Ni", "Ni", "Ni", "Ni", "Zn", "Zn", "Zn", "Zn", "Zn", "Zn", "Zn", "Zn", "Zn", "Zn", "Zn", "Zn", "Zn", "Ni", "Ni", "Ni", "Ni", "Ni", "Ni", "Ni", "Ni", "Ni", "Ni", "Ni", "Ni", "Ni"], "cartesian_positions_angstrom": [[0.403, 2.361, -15.558], [-5.539, 7.023, -15.556], [-0.553, 10.361, -15.553], [-3.262, 10.023, -15.555], [-2.929, 7.348, -15.557], [-2.238, 2.035, -15.549], [-0.228, 7.69, -15.544], [-5.874, 9.692, -15.54], [0.076, 5.024, -15.535], [-7.912, 4.038, -15.524], [2.439, 8.031, -15.528], [-5.206, 4.366, -15.514], [-2.593, 4.692, -15.522], [-1.761, 8.855, -13.994], [1.613, 3.856, -13.973], [-2.078, 11.5, -13.957], [-6.715, 5.552, -13.951], [-1.446, 6.204, -13.942], [1.291, 6.527, -13.932], [-1.114, 3.499, -13.905], [0.957, 9.213, -13.904], [-4.396, 8.518, -13.887], [-0.773, 0.881, -13.866], [-3.699, 3.183, -13.85], [-4.722, 11.173, -13.845], [-4.082, 5.887, -13.834], [0.43, 2.383, -12.436], [-0.248, 7.682, -12.462], [0.09, 5.039, -12.47], [-0.592, 10.329, -12.422], [-5.24, 4.346, -12.347], [-2.563, 4.744, -12.319], [-7.869, 4.051, -12.353], [2.414, 7.972, -12.31], [-3.211, 10.031, -12.324], [-5.9, 9.696, -12.306], [-2.893, 7.356, -12.295], [-5.59, 7.022, -12.283], [-2.236, 2.04, -12.124], [-2.217, 8.708, -10.032], [-6.405, 8.492, -9.981], [-6.489, 4.292, -9.912], [2.152, 8.812, -9.877], [-2.169, 4.181, -9.837], [0.046, 4.316, -8.442], [-0.036, 8.647, -8.433], [4.311, 8.676, -8.384], [-4.328, 4.304, -8.364], [-4.308, 8.648, -8.384], [-0.019, 10.782, -6.858], [-4.32, 6.482, -6.866], [-4.325, 10.819, -6.879], [0.016, 2.184, -6.859], [0.003, 6.482, -6.911], [2.162, 6.486, -5.35], [-2.162, 2.162, -5.35], [-2.162, 6.486, -5.35], [-2.162, 10.809, -5.35], [-6.486, 6.486, -5.35], [2.162, 8.647, -3.822], [-2.162, 4.324, -3.822], [-2.162, 8.647, -3.822], [-6.486, 4.324, -3.822], [-6.486, 8.647, -3.822], [-4.324, 8.647, -2.293], [0.0, 0.0, -2.293], [0.0, 4.324, -2.293], [0.0, 8.647, -2.293], [-4.324, 4.324, -2.293], [-4.324, 10.809, -0.764], [0.0, 2.162, -0.764], [0.0, 6.486, -0.764], [0.0, 10.809, -0.764], [-4.324, 6.486, -0.764], [-2.162, 6.486, 0.764], [-2.162, 10.809, 0.764], [-6.486, 6.486, 0.764], [2.162, 6.486, 0.764], [-2.162, 2.162, 0.764], [-2.162, 8.647, 2.293], [-6.486, 4.324, 2.293], [-6.486, 8.647, 2.293], [2.162, 8.647, 2.293], [-2.162, 4.324, 2.293], [0.0, 4.324, 3.822], [0.0, 8.647, 3.822], [-4.324, 4.324, 3.822], [-4.324, 8.647, 3.822], [-8.647, 4.324, 3.822], [0.0, 6.486, 5.35], [0.0, 10.809, 5.35], [-4.324, 6.486, 5.35], [-4.324, 10.809, 5.35], [0.0, 2.162, 5.35], [-6.485, 6.464, 6.862], [2.161, 6.486, 6.876], [-2.163, 2.185, 6.862], [-2.158, 6.5, 6.882], [-2.166, 10.794, 6.882], [-6.466, 8.62, 8.373], [2.132, 8.676, 8.372], [-6.496, 4.314, 8.395], [-2.16, 4.334, 8.398], [-2.167, 8.646, 8.447], [4.289, 8.647, 9.888], [-4.329, 4.321, 9.905], [0.025, 4.328, 9.892], [0.009, 8.688, 9.958], [-4.344, 8.605, 9.96], [-4.486, 10.812, 11.369], [0.162, 6.488, 11.377], [-0.002, 2.162, 11.429], [-4.451, 6.415, 11.521], [-4.226, 2.228, 11.531], [2.134, 6.499, 13.622], [-5.857, 5.527, 13.819], [-5.521, 2.833, 13.818], [-3.183, 5.84, 13.816], [-2.848, 3.153, 13.82], [-0.582, 6.176, 13.829], [-3.807, 11.152, 13.834], [0.115, 0.864, 13.866], [-0.181, 3.491, 13.865], [1.78, 9.174, 13.938], [-6.164, 8.149, 13.942], [-3.514, 8.495, 13.983], [-0.871, 8.833, 13.987], [-6.997, 4.019, 15.356], [-1.71, 4.658, 15.354], [3.279, 7.963, 15.368], [0.983, 5.038, 15.369], [-4.354, 4.338, 15.403], [-5.055, 9.698, 15.414], [0.669, 7.624, 15.414], [-2.034, 7.292, 15.452], [-2.354, 10.032, 15.455], [-7.328, 6.658, 15.467], [-1.383, 2.02, 15.468], [-4.69, 6.976, 15.497], [0.311, 10.35, 15.502], [-0.194, 3.531, 17.032], [0.132, 0.824, 17.028], [-3.866, 11.176, 17.037], [-0.521, 6.144, 17.034], [-3.529, 8.513, 17.051], [-0.858, 8.812, 17.049], [-5.525, 2.867, 17.06], [-3.182, 5.808, 17.061], [2.132, 6.499, 17.062], [-6.194, 8.185, 17.068], [-2.852, 3.202, 17.072], [1.808, 9.139, 17.067], [-5.853, 5.479, 17.066], [-4.354, 4.338, 18.666], [-4.682, 7.0, 18.632], [-1.351, 2.01, 18.633], [-1.68, 4.674, 18.66], [-2.025, 7.326, 18.625], [-2.362, 9.997, 18.63], [-7.028, 4.003, 18.648], [-7.36, 6.666, 18.622], [0.962, 5.008, 18.663], [0.63, 7.653, 18.643], [0.302, 10.325, 18.631], [-5.014, 9.666, 18.657], [3.302, 7.994, 18.656], [-5.523, 2.838, 20.254], [-5.856, 5.51, 20.244], [1.798, 9.162, 20.249], [-2.85, 3.173, 20.261], [-3.184, 5.84, 20.264], [-3.517, 8.49, 20.257], [-3.852, 11.155, 20.272], [0.134, 0.844, 20.256], [-0.198, 3.5, 20.262], [-0.536, 6.174, 20.265], [-0.868, 8.824, 20.241], [-6.181, 8.157, 20.252], [2.137, 6.507, 20.265], [-4.364, 4.344, 21.862], [-4.69, 6.993, 21.876], [-1.358, 1.998, 21.88], [-1.694, 4.671, 21.886], [-2.019, 7.332, 21.886], [-2.35, 9.984, 21.869], [-7.01, 4.013, 21.865], [-7.347, 6.653, 21.858], [0.967, 5.006, 21.851], [0.632, 7.676, 21.863], [0.3, 10.321, 21.851], [-5.018, 9.657, 21.88], [3.296, 8.009, 21.89]]}}, {"contact_face": "(001)", "contact_strains_percent": [-0.3, -0.3], "area_angstrom2": 93.5, "formula": "Ni52Te40Zn100", "electron_barrier_eV": 1.2, "hole_barrier_eV": 0.75, "interface_energy_J_per_m2": 0.98, "k_mesh": [4, 4, 1], "largest_force_eV_per_angstrom": 0.031, "relaxation_settled": true, "thickest_mixed_layer_angstrom": 0.0, "contact_atoms": 117, "contact_atoms_over_3.6_angstrom_from_the_semiconductors": 93, "structure_from_the_learned_potential": {"lattice_angstrom": [[4.324, 8.647, 0.0], [-8.647, 4.324, 0.0], [0.339, -3.538, 38.94]], "species": ["Zn", "Zn", "Zn", "Zn", "Zn", "Zn", "Zn", "Zn", "Zn", "Zn", "Zn", "Zn", "Zn", "Ni", "Ni", "Ni", "Ni", "Ni", "Ni", "Ni", "Ni", "Ni", "Ni", "Ni", "Ni", "Ni", "Zn", "Zn", "Zn", "Zn", "Zn", "Zn", "Zn", "Zn", "Zn", "Zn", "Zn", "Zn", "Zn", "Te", "Te", "Te", "Te", "Te", "Zn", "Zn", "Zn", "Zn", "Zn", "Te", "Te", "Te", "Te", "Te", "Zn", "Zn", "Zn", "Zn", "Zn", "Te", "Te", "Te", "Te", "Te", "Zn", "Zn", "Zn", "Zn", "Zn", "Te", "Te", "Te", "Te", "Te", "Zn", "Zn", "Zn", "Zn", "Zn", "Te", "Te", "Te", "Te", "Te", "Zn", "Zn", "Zn", "Zn", "Zn", "Te", "Te", "Te", "Te", "Te", "Zn", "Zn", "Zn", "Zn", "Zn", "Te", "Te", "Te", "Te", "Te", "Zn", "Zn", "Zn", "Zn", "Zn", "Te", "Te", "Te", "Te", "Te", "Zn", "Zn", "Zn", "Zn", "Zn", "Zn", "Zn", "Zn", "Zn", "Zn", "Zn", "Zn", "Zn", "Ni", "Ni", "Ni", "Ni", "Ni", "Ni", "Ni", "Ni", "Ni", "Ni", "Ni", "Ni", "Ni", "Zn", "Zn", "Zn", "Zn", "Zn", "Zn", "Zn", "Zn", "Zn", "Zn", "Zn", "Zn", "Zn", "Ni", "Ni", "Ni", "Ni", "Ni", "Ni", "Ni", "Ni", "Ni", "Ni", "Ni", "Ni", "Ni", "Zn", "Zn", "Zn", "Zn", "Zn", "Zn", "Zn", "Zn", "Zn", "Zn", "Zn", "Zn", "Zn", "Ni", "Ni", "Ni", "Ni", "Ni", "Ni", "Ni", "Ni", "Ni", "Ni", "Ni", "Ni", "Ni"], "cartesian_positions_angstrom": [[-4.277, 6.258, -15.525], [-0.955, 11.241, -15.525], [0.699, 2.947, -15.517], [-3.286, 9.922, -15.515], [-0.621, 5.261, -15.515], [-6.624, 4.92, -15.51], [-4.614, 12.251, -15.505], [-2.941, 3.919, -15.508], [-5.62, 8.606, -15.506], [1.704, 6.591, -15.508], [-1.926, 7.596, -15.5], [0.372, 8.911, -15.499], [-1.634, 1.599, -15.494], [-6.125, 6.76, -13.939], [-2.435, 5.754, -13.924], [-4.788, 4.404, -13.917], [2.201, 8.399, -13.922], [-3.755, 8.101, -13.914], [-2.775, 11.732, -13.898], [-1.457, 9.442, -13.896], [1.187, 4.792, -13.886], [-1.11, 3.423, -13.876], [0.196, 1.126, -13.861], [-3.465, 2.1, -13.854], [-5.117, 10.423, -13.854], [-0.097, 7.064, -13.819], [-4.279, 6.251, -12.466], [-5.567, 8.555, -12.387], [-2.983, 3.911, -12.336], [-6.611, 4.993, -12.343], [-4.596, 12.252, -12.37], [0.36, 8.924, -12.358], [0.736, 2.955, -12.321], [-1.956, 7.542, -12.307], [-0.658, 5.251, -12.289], [-3.273, 9.918, -12.288], [-0.988, 11.276, -12.269], [-1.625, 1.621, -12.271], [1.729, 6.566, -12.18], [2.196, 8.629, -10.051], [2.088, 4.372, -9.944], [-2.26, 8.728, -9.951], [-2.125, 4.444, -9.906], [-6.372, 4.152, -9.897], [-0.028, 8.699, -8.467], [-8.59, 4.269, -8.44], [-4.402, 8.608, -8.412], [-4.261, 4.395, -8.371], [-0.018, 4.295, -8.345], [0.02, 10.827, -6.896], [-4.33, 6.508, -6.84], [-4.336, 10.785, -6.888], [0.006, 2.112, -6.893], [-0.002, 6.523, -6.911], [2.162, 6.486, -5.35], [-2.162, 2.162, -5.35], [-2.162, 6.486, -5.35], [-2.162, 10.809, -5.35], [-6.486, 6.486, -5.35], [2.162, 8.647, -3.822], [-2.162, 4.324, -3.822], [-2.162, 8.647, -3.822], [-6.486, 4.324, -3.822], [-6.486, 8.647, -3.822], [-4.324, 8.647, -2.293], [0.0, 0.0, -2.293], [0.0, 4.324, -2.293], [0.0, 8.647, -2.293], [-4.324, 4.324, -2.293], [-4.324, 10.809, -0.764], [0.0, 2.162, -0.764], [0.0, 6.486, -0.764], [0.0, 10.809, -0.764], [-4.324, 6.486, -0.764], [-2.162, 6.486, 0.764], [-2.162, 10.809, 0.764], [-6.486, 6.486, 0.764], [2.162, 6.486, 0.764], [-2.162, 2.162, 0.764], [-2.162, 8.647, 2.293], [-6.486, 4.324, 2.293], [-6.486, 8.647, 2.293], [2.162, 8.647, 2.293], [-2.162, 4.324, 2.293], [0.0, 4.324, 3.822], [0.0, 8.647, 3.822], [-4.324, 4.324, 3.822], [-4.324, 8.647, 3.822], [-8.647, 4.324, 3.822], [0.0, 6.486, 5.35], [0.0, 10.809, 5.35], [-4.324, 6.486, 5.35], [-4.324, 10.809, 5.35], [0.0, 2.162, 5.35], [-6.483, 6.509, 6.874], [2.169, 6.479, 6.866], [-2.162, 2.16, 6.854], [-2.17, 6.495, 6.868], [-2.164, 10.781, 6.874], [-6.484, 4.32, 8.369], [2.206, 8.65, 8.38], [-2.207, 4.319, 8.377], [2.16, 4.343, 8.44], [-2.165, 8.627, 8.45], [-0.079, 4.356, 9.889], [0.076, 8.606, 9.893], [0.03, 0.044, 9.919], [-4.354, 4.268, 9.919], [-4.334, 8.648, 9.995], [0.167, 2.228, 11.394], [-0.134, 10.738, 11.419], [0.004, 6.48, 11.457], [-4.36, 6.407, 11.519], [-4.249, 10.882, 11.527], [-1.922, 10.077, 13.723], [-6.64, 7.347, 13.753], [-2.914, 6.382, 13.803], [2.994, 6.721, 13.818], [-0.627, 7.712, 13.828], [0.713, 5.38, 13.833], [-5.285, 5.054, 13.847], [-3.29, 12.368, 13.861], [-0.35, 1.709, 13.884], [-3.889, 2.748, 13.885], [-4.284, 8.714, 13.882], [1.692, 9.053, 13.95], [-1.607, 4.049, 13.962], [-2.436, 8.236, 15.35], [-6.124, 9.188, 15.362], [-5.781, 3.216, 15.393], [-7.104, 5.555, 15.402], [-3.458, 4.579, 15.416], [3.539, 8.524, 15.42], [-0.154, 9.536, 15.425], [1.202, 7.204, 15.43], [0.24, 3.558, 15.43], [-1.121, 5.897, 15.436], [-4.803, 6.883, 15.437], [-3.751, 10.537, 15.438], [-2.12, 2.223, 15.474], [3.044, 6.694, 17.022], [-2.955, 6.406, 17.025], [-4.277, 8.711, 17.025], [-3.963, 2.727, 17.036], [-0.275, 1.722, 17.039], [-5.282, 5.051, 17.039], [0.714, 5.387, 17.041], [-1.951, 10.041, 17.043], [-0.63, 7.714, 17.043], [-3.276, 12.368, 17.041], [-6.604, 7.378, 17.045], [-1.614, 4.063, 17.049], [1.698, 9.035, 17.05], [-0.125, 9.541, 18.64], [-5.776, 3.222, 18.639], [-3.78, 10.536, 18.636], [3.537, 8.535, 18.625], [-2.119, 2.223, 18.624], [-3.447, 4.557, 18.625], [-4.774, 6.882, 18.636], [-7.103, 5.547, 18.637], [0.214, 3.553, 18.632], [-1.124, 5.884, 18.632], [-2.453, 8.214, 18.636], [-6.103, 9.206, 18.629], [1.214, 7.211, 18.63], [-0.618, 7.711, 20.234], [-1.951, 10.044, 20.241], [-4.278, 8.712, 20.237], [3.038, 6.712, 20.232], [1.71, 9.042, 20.233], [-3.943, 2.726, 20.238], [-5.271, 5.051, 20.238], [-3.281, 12.367, 20.236], [-0.291, 1.722, 20.23], [-1.618, 4.051, 20.231], [-2.948, 6.381, 20.236], [-6.604, 7.38, 20.231], [0.712, 5.383, 20.229], [-0.117, 9.538, 21.838], [-5.774, 3.223, 21.844], [-3.786, 10.541, 21.842], [3.538, 8.536, 21.833], [-2.111, 2.224, 21.838], [-3.441, 4.552, 21.844], [-4.777, 6.884, 21.837], [-7.106, 5.553, 21.826], [0.218, 3.552, 21.831], [-1.113, 5.877, 21.829], [-2.45, 8.209, 21.832], [-6.108, 9.207, 21.832], [1.213, 7.204, 21.836]]}, "structure_relaxed_in_r2scan": {"lattice_angstrom": [[4.324, 8.647, 0.0], [-8.647, 4.324, 0.0], [0.339, -3.526, 38.971]], "species": ["Zn", "Zn", "Zn", "Zn", "Zn", "Zn", "Zn", "Zn", "Zn", "Zn", "Zn", "Zn", "Zn", "Ni", "Ni", "Ni", "Ni", "Ni", "Ni", "Ni", "Ni", "Ni", "Ni", "Ni", "Ni", "Ni", "Zn", "Zn", "Zn", "Zn", "Zn", "Zn", "Zn", "Zn", "Zn", "Zn", "Zn", "Zn", "Zn", "Te", "Te", "Te", "Te", "Te", "Zn", "Zn", "Zn", "Zn", "Zn", "Te", "Te", "Te", "Te", "Te", "Zn", "Zn", "Zn", "Zn", "Zn", "Te", "Te", "Te", "Te", "Te", "Zn", "Zn", "Zn", "Zn", "Zn", "Te", "Te", "Te", "Te", "Te", "Zn", "Zn", "Zn", "Zn", "Zn", "Te", "Te", "Te", "Te", "Te", "Zn", "Zn", "Zn", "Zn", "Zn", "Te", "Te", "Te", "Te", "Te", "Zn", "Zn", "Zn", "Zn", "Zn", "Te", "Te", "Te", "Te", "Te", "Zn", "Zn", "Zn", "Zn", "Zn", "Te", "Te", "Te", "Te", "Te", "Zn", "Zn", "Zn", "Zn", "Zn", "Zn", "Zn", "Zn", "Zn", "Zn", "Zn", "Zn", "Zn", "Ni", "Ni", "Ni", "Ni", "Ni", "Ni", "Ni", "Ni", "Ni", "Ni", "Ni", "Ni", "Ni", "Zn", "Zn", "Zn", "Zn", "Zn", "Zn", "Zn", "Zn", "Zn", "Zn", "Zn", "Zn", "Zn", "Ni", "Ni", "Ni", "Ni", "Ni", "Ni", "Ni", "Ni", "Ni", "Ni", "Ni", "Ni", "Ni", "Zn", "Zn", "Zn", "Zn", "Zn", "Zn", "Zn", "Zn", "Zn", "Zn", "Zn", "Zn", "Zn", "Ni", "Ni", "Ni", "Ni", "Ni", "Ni", "Ni", "Ni", "Ni", "Ni", "Ni", "Ni", "Ni"], "cartesian_positions_angstrom": [[-4.28, 6.254, -15.538], [-0.952, 11.236, -15.538], [0.692, 2.938, -15.533], [-3.292, 9.915, -15.527], [-0.621, 5.256, -15.529], [-6.624, 4.912, -15.523], [-4.614, 12.238, -15.53], [-2.944, 3.914, -15.521], [-5.622, 8.593, -15.519], [1.693, 6.584, -15.528], [-1.933, 7.589, -15.514], [0.368, 8.907, -15.519], [-1.628, 1.597, -15.514], [-6.135, 6.752, -13.949], [-2.437, 5.751, -13.934], [-4.784, 4.404, -13.924], [2.2, 8.396, -13.943], [-3.763, 8.102, -13.915], [-2.783, 11.728, -13.908], [-1.455, 9.431, -13.906], [1.188, 4.789, -13.895], [-1.118, 3.416, -13.88], [0.193, 1.108, -13.872], [-3.456, 2.091, -13.865], [-5.135, 10.414, -13.864], [-0.106, 7.067, -13.822], [-4.284, 6.249, -12.471], [-5.584, 8.542, -12.373], [-2.978, 3.909, -12.33], [-6.61, 4.976, -12.333], [-4.608, 12.234, -12.383], [0.368, 8.92, -12.365], [0.726, 2.951, -12.347], [-1.966, 7.543, -12.295], [-0.656, 5.244, -12.307], [-3.274, 9.92, -12.305], [-0.984, 11.271, -12.31], [-1.623, 1.601, -12.274], [1.721, 6.575, -12.186], [2.199, 8.631, -10.048], [2.096, 4.389, -9.92], [-2.251, 8.741, -9.942], [-2.142, 4.466, -9.884], [-6.389, 4.162, -9.876], [-0.024, 8.704, -8.457], [-8.589, 4.279, -8.427], [-4.395, 8.622, -8.403], [-4.279, 4.398, -8.357], [-0.029, 4.295, -8.348], [0.016, 10.828, -6.882], [-4.33, 6.515, -6.831], [-4.332, 10.795, -6.872], [0.003, 2.121, -6.882], [-0.001, 6.52, -6.901], [2.162, 6.486, -5.35], [-2.162, 2.162, -5.35], [-2.162, 6.486, -5.35], [-2.162, 10.809, -5.35], [-6.486, 6.486, -5.35], [2.162, 8.647, -3.822], [-2.162, 4.324, -3.822], [-2.162, 8.647, -3.822], [-6.486, 4.324, -3.822], [-6.486, 8.647, -3.822], [-4.324, 8.647, -2.293], [0.0, 0.0, -2.293], [0.0, 4.324, -2.293], [0.0, 8.647, -2.293], [-4.324, 4.324, -2.293], [-4.324, 10.809, -0.764], [0.0, 2.162, -0.764], [0.0, 6.486, -0.764], [0.0, 10.809, -0.764], [-4.324, 6.486, -0.764], [-2.162, 6.486, 0.764], [-2.162, 10.809, 0.764], [-6.486, 6.486, 0.764], [2.162, 6.486, 0.764], [-2.162, 2.162, 0.764], [-2.162, 8.647, 2.293], [-6.486, 4.324, 2.293], [-6.486, 8.647, 2.293], [2.162, 8.647, 2.293], [-2.162, 4.324, 2.293], [0.0, 4.324, 3.822], [0.0, 8.647, 3.822], [-4.324, 4.324, 3.822], [-4.324, 8.647, 3.822], [-8.647, 4.324, 3.822], [0.0, 6.486, 5.35], [0.0, 10.809, 5.35], [-4.324, 6.486, 5.35], [-4.324, 10.809, 5.35], [0.0, 2.162, 5.35], [-6.484, 6.505, 6.884], [2.168, 6.471, 6.874], [-2.162, 2.157, 6.86], [-2.169, 6.497, 6.879], [-2.163, 10.778, 6.883], [-6.484, 4.315, 8.361], [2.202, 8.644, 8.373], [-2.208, 4.314, 8.37], [2.158, 4.337, 8.435], [-2.164, 8.63, 8.448], [-0.086, 4.335, 9.89], [0.082, 8.606, 9.9], [0.029, 0.035, 9.908], [-4.355, 4.266, 9.918], [-4.336, 8.643, 9.997], [0.166, 2.2, 11.373], [-0.13, 10.742, 11.406], [-0.014, 6.466, 11.44], [-4.37, 6.4, 11.515], [-4.25, 10.875, 11.521], [-1.926, 10.071, 13.74], [-6.633, 7.354, 13.784], [-2.925, 6.38, 13.795], [3.008, 6.73, 13.814], [-0.614, 7.714, 13.832], [0.71, 5.375, 13.832], [-5.29, 5.056, 13.858], [-3.28, 12.364, 13.871], [-0.345, 1.72, 13.866], [-3.882, 2.741, 13.867], [-4.279, 8.716, 13.884], [1.694, 9.047, 13.963], [-1.608, 4.051, 13.968], [-2.439, 8.23, 15.347], [-6.113, 9.198, 15.366], [-5.779, 3.211, 15.393], [-7.104, 5.559, 15.408], [-3.462, 4.578, 15.414], [3.55, 8.532, 15.422], [-0.151, 9.54, 15.428], [1.206, 7.196, 15.434], [0.236, 3.563, 15.431], [-1.124, 5.903, 15.442], [-4.803, 6.89, 15.443], [-3.751, 10.535, 15.448], [-2.118, 2.223, 15.482], [3.046, 6.701, 17.03], [-2.958, 6.403, 17.03], [-4.274, 8.711, 17.041], [-3.962, 2.73, 17.041], [-0.276, 1.725, 17.044], [-5.282, 5.049, 17.045], [0.715, 5.385, 17.047], [-1.949, 10.035, 17.052], [-0.628, 7.719, 17.048], [-3.272, 12.37, 17.05], [-6.606, 7.386, 17.055], [-1.619, 4.067, 17.056], [1.702, 9.033, 17.056], [-0.122, 9.547, 18.64], [-5.777, 3.219, 18.639], [-3.778, 10.538, 18.64], [3.538, 8.539, 18.624], [-2.119, 2.225, 18.621], [-3.449, 4.564, 18.624], [-4.778, 6.882, 18.641], [-7.1, 5.553, 18.638], [0.209, 3.558, 18.631], [-1.126, 5.891, 18.634], [-2.452, 8.211, 18.64], [-6.1, 9.213, 18.637], [1.212, 7.21, 18.627], [-0.613, 7.716, 20.245], [-1.948, 10.041, 20.254], [-4.276, 8.711, 20.25], [3.038, 6.72, 20.242], [1.709, 9.045, 20.244], [-3.942, 2.731, 20.246], [-5.271, 5.046, 20.249], [-3.281, 12.372, 20.245], [-0.293, 1.727, 20.237], [-1.623, 4.053, 20.242], [-2.952, 6.381, 20.248], [-6.61, 7.385, 20.242], [0.708, 5.387, 20.238], [-0.117, 9.545, 21.86], [-5.778, 3.225, 21.868], [-3.786, 10.544, 21.856], [3.536, 8.546, 21.854], [-2.111, 2.228, 21.86], [-3.442, 4.557, 21.87], [-4.784, 6.884, 21.855], [-7.106, 5.557, 21.844], [0.212, 3.559, 21.85], [-1.118, 5.883, 21.848], [-2.447, 8.208, 21.856], [-6.109, 9.215, 21.851], [1.216, 7.207, 21.857]]}}], "notes_on_the_results": {"notes": ["the search could add or remove atoms at the chemical potentials given, as if from a reservoir, and the interface energy includes what that gained; had the two crystals been their only source, with pure elements left over, the same cells would give 1.12 J/m², or less if those elements reacted in turn", "the calculated gap is 0.2 to 0.4 eV narrower than the measured one"]}, "run_times": ["structure search with the learned potential PET-MAD, 3 runs (75 to 192 atoms): 355 to 1,313 s each on 16 vCPUs (AMD EPYC, Intel Xeon).", "r²SCAN relaxation in our DFT code (75 atoms): 66 s on 16 vCPUs (AMD EPYC).", "r²SCAN single point in our DFT code (75 atoms): 265 s on 16 vCPUs (AMD EPYC).", "r²SCAN relaxation in our DFT code, 2 runs (192 atoms): 204 to 363 s each on 60 vCPUs (Intel Xeon).", "r²SCAN single point in our DFT code, 2 runs (192 atoms): 394 to 474 s each on 60 vCPUs (AMD EPYC, Intel Xeon)."]}